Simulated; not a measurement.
{"formula": "Co2TaGa", "space_group": "Fm-3m", "property": "surface energy and work function", "of": {"face": "(1 0 0)", "terminations": ["2 Co, with TaGa at 1.48 Å beneath it as cut", "TaGa, with 2 Co at 1.48 Å beneath it as cut"]}, "method": {"name": "r²SCAN on a slab", "program": "dft", "known_error": "In our r²SCAN tests on four faces of Fe and Ni, work functions were 0.25 to 1.0 eV too low, and Fe's mean surface energy matched measurement; other magnets' are untested."}, "notes": ["The slab was started in the crystal's magnetic order, and no other was tried at the face.", "The surface stress is rough: in our test on one face of a metal, it went from 0.8 to 1.9 N/m with the mesh and the thickness.", "The moments are sizes, for each element's outermost atoms, however deep those lie. Each is within a sphere whose radius is about 0.4 of its atom's shortest bond, so a change in that bond at the face changes the value by that alone.", "The cut breaks 22.9 Co–Ga (2.56 Å), 22.9 Co–Ta (2.56 Å), 11.4 Co–Co (2.96 Å) and 11.4 Ta–Ga (2.96 Å) bonds per nm², for the two new faces together.", "The slab's two sides differ, so its energy and stress are their means, and any pair of numbers is in the order of the terminations.", "The slab is bare and stoichiometric. A learned potential (PET-OMat) chose its cut and starting positions, from which r²SCAN relaxed it, with its middle held. A reconstruction may have been missed, and no other thickness was tried.", "The values leave out spin–orbit coupling.", "The remaining notes are on the crystal's structure and ground state.", "r²SCAN can give a metal moments that are too large, or that the real one lacks, and can choose the wrong order."], "structure": {"cell": {"a": 5.912}, "sites": [["Co", "8c", 0.25, 0.25, 0.25], ["Ta", "4a", 0, 0, 0], ["Ga", "4b", 0.5, 0.5, 0.5]], "relaxed_in": "r²SCAN", "starting_structure": "a measured one from the Crystallography Open Database", "slab": {"atoms": 16, "thickness_A": 11.8, "surface_cell": {"a": 4.18, "b": 4.18, "gamma": 90.0}}}, "values": {"mean_surface_energy_J_per_m2": 3.01, "work_function_eV": [4.19, 4.15], "mean_tensile_surface_stress_averaged_over_directions_N_per_m": 4.1, "outer_atoms_move_out_from_slab_middle_A": [{"Co": -0.11}, {"Ta": -0.04, "Ga": 0.09}], "moment_within_spheres_of_topmost_atoms_μB": [{"Co": 1.12}, {"Co": 1.3}], "their_moment_within_spheres_in_the_crystal_μB": [{"Co": 1.16}, {"Co": 1.16}]}, "ground_state": {"method": "r²SCAN", "program": "dft", "energy_above_hull_meV_per_atom": 0, "magnetic_order": "ferromagnetic"}, "notes_on_the_results": {"notes": ["Another cut of this face gives 3.06 J/m²."]}, "run_times": {"this_property": ["The learned potential PET-OMat, first guess at the structure, which DFT may not use (4 atoms): 9 s on 4 vCPUs (AMD EPYC).", "The learned potential PET-OMat, screening and relaxations of candidate slabs, 3 runs (at most 96 atoms): from 20 s (1 face) to 59 s (7 faces) on 16 vCPUs, summing to 1.7 min.", "r²SCAN relaxation in a fixed cell, 5 runs (spin-polarised, cell with vacuum): from 21 s (12 atoms, 81 k-points, 5 steps) to 1.8 min (32 atoms, 49 k-points, 6 steps) on 16 vCPUs (AMD EPYC), summing to 4.7 min.", "r²SCAN single point, 7 runs (spin-polarised): from 18 s (12 atoms, 169 k-points, cell with vacuum) to 2.5 min (32 atoms, 100 k-points, cell with vacuum) on 16 vCPUs (AMD EPYC), summing to 6.7 min.", "r²SCAN single point, 3 runs (4 atoms, spin-polarised): from 54 s (3,211 k-points) to 2.1 min (4,160 k-points) on 4 vCPUs (AMD EPYC), summing to 4.0 min.", "Together these used 3.8 vCPU-hours.", "These runs were for 5 cuts of its faces together."]}}